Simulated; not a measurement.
{"formula": "Sr2H3I", "space_group": "P-3m1", "property": "lattice thermal conductivity", "of": {"temperature_K": 600}, "method": {"name": "the phonons' Boltzmann equation with three-phonon, four-phonon and isotope scattering, and wave-like tunnelling between branches, on forces from r²SCAN", "program": "The DFT code, phono3py 4.13 and FourPhonon 1.3, with our own scripts for the force constants", "known_error": "In our tests near 300 K, some in PBEsol, crystals that were too anharmonic for this method or had imaginary modes came out at 0.3 to 4 times the measured value."}, "notes": ["The crystal is taken as perfectly ordered, and any mixing of its elements on one kind of site, as in a solid solution, would usually lower the conductivity, and greatly if their masses differ widely.", "Wavevectors q are in the reciprocal axes of the conventional cell.", "The values leave out spin–orbit coupling.", "The remaining notes are on the crystal's structure and ground state.", "The gap in r²SCAN is typically 20 to 30% too narrow, by our tests."], "caution": "Some of these results are doubtful; see the notes after them.", "structure": {"cell": {"a": 4.237, "c": 7.672}, "sites": [["Sr", "2d", "1/3", "2/3", 0.1785], ["H", "1a", 0, 0, 0], ["H", "2d", "1/3", "2/3", 0.8568], ["I", "1b", 0, 0, 0.5]], "relaxed_in": "r²SCAN", "starting_structure": "a calculated one from the Materials Project"}, "values": {"conductivity_W_per_m_K": null}, "ground_state": {"method": "r²SCAN", "program": "dft", "energy_above_hull_meV_per_atom": 2, "magnetic_order": "none"}, "notes_on_the_results": {"notes": ["The conductivity isn't settled, since at 600 K the calculated widths of its phonons are on average 16.6% of their frequencies, counting none as over 100%, and we trust this perturbation theory only up to 8%. Without four-phonon scattering, whose calculated rates are unsure once they are so high, the mean width would be 8.7%. The fitted force constants give no imaginary phonon.", "The solution itself came to 1.11 W/(m K), as a mean over directions. That and the figures below may be far off, and count as no values. In our tests, crystals that were too anharmonic mostly came out at 0.4 to 0.9 times their measured conductivities, but CuI at 4 times. The force constants were fitted to the forces in 124 randomly displaced supercells, with Born charges found by perturbation theory with r²SCAN.", "By direction, the solution came to 1.17 W/(m K) in the plane of a and b, and 1.00 along c.", "The heat capacity is 1.81 MJ/(m³ K). In displacements as large as classical thermal motion's, the cubic forces are 27% of the harmonic ones. The strongest bonds set that figure, which says little of a loosely held atom. Over all the modes, most of which carry little heat, the phonons' widths are on average 16.6% of their frequencies, and would be 8.7% without four-phonon scattering. Four-phonon collisions make 26% of the scattering of those that carry the heat.", "Half of the heat is carried by phonons below 55 cm⁻¹, and nine tenths below 128, in a spectrum that reaches 1022 and whose widest gap runs from 169 to 447. Half is carried by free paths of over 4.4 nm, in modes that hold 2.6% of the heat capacity. Half is carried by phonons that are faster than 2.1 km/s, and half by those that live longer than 2.4 ps. These medians follow whichever modes still carry the heat, so more scattering can raise them.", "By frequency, in steps of 100 cm⁻¹ from zero, the shares of the heat are 82, 10, 0, 0, 1 and 2%, with 5% above 600. By branch, counted from the lowest at each wavevector, the first 6 carry 19, 23, 24, 8, 6 and 2%, and the other 12 together 17%.", "These are the 8 modes with the largest shares of the heat on this mesh of 2,025 wavevectors, each with its number of equivalent wavevectors, its frequency, speed and lifetime, and their joint share: branch 3 at q = (1/15, 0, 0), ×6, 24 cm⁻¹, 4.0 km/s, 6.8 ps, 2.9%; branch 3 at q = (0, 0, 1/9), ×2, 19 cm⁻¹, 3.9 km/s, 25 ps, 2.8%; branch 2 at q = (1/15, 0, 1/9), ×6, 18 cm⁻¹, 2.5 km/s, 16 ps, 2.1%; branch 3 at q = (1/15, 1/15, 1/9), ×12, 44 cm⁻¹, 3.5 km/s, 3.2 ps, 1.4%; branch 3 at q = (0, 1/15, 1/9), ×6, 27 cm⁻¹, 3.4 km/s, 5.2 ps, 1.3%; branch 3 at q = (1/15, 0, 1/9), ×6, 32 cm⁻¹, 4.0 km/s, 3.9 ps, 1.3%; branch 1 at q = (1/15, 0, 0), ×6, 14 cm⁻¹, 2.3 km/s, 8.9 ps, 1.3%; branch 1 at q = (0, 1/15, 1/9), ×6, 20 cm⁻¹, 2.6 km/s, 8.7 ps, 1.3%. The modes nearest Γ also stand for the longer waves that the mesh misses, so their shares, and those of the lowest frequencies, depend on the mesh. The four-phonon rates are sampled at random, so the lifetime and share of a mode that is scattered mostly that way can be far off.", "It would be 35% higher without four-phonon scattering, the same with one isotope of each element, and the same by relaxation times, which treat every collision as resisting the flow. Tunnelling between modes gives 33% of it, or 0.37 W/(m K), which is left out of the shares of the heat above. Our own correction for the longest sound waves, which phono3py's mesh samples poorly, gives 5% of the conductivity. In grains of 100 nm, whose walls scatter every phonon, it is 1.05 W/(m K), or 95% as much. That includes 0.37 W/(m K) of tunnelling, which was calculated again with the walls' scattering added to the modes' widths. Of the heat in those grains, tunnelling aside, half is carried below 57 cm⁻¹ and nine tenths below 149, and the lowest three branches carry 65%. With tunnelling, the conductivity within such a grain is 1.12 W/(m K) along a, 1.12 along b and 0.91 along c. Tunnelling isn't calculated again for the mean values without four-phonon scattering and with one isotope of each element, but is held at 0.37 W/(m K).", "By the fitted force constants, the lowest optical mode at Γ is 73 cm⁻¹, moving the atoms mostly perpendicular to c, with 58% of its kinetic energy on I and 41% on Sr; and the lowest mode of the waves that double the cell, at A, is 46 cm⁻¹, moving the atoms mostly perpendicular to c, with 87% of its kinetic energy on I and 12% on Sr. A mode can be low because its atoms are heavy, so these shares needn't show which atom is held most loosely.", "At 600 K its phonons are strongly damped. Heat then also shifts their frequencies, which is left out, and can change the value by a third or more. Hydrogen's zero-point motion is large, and its effect on the force constants is left out. In our test, r²SCAN gave LiH 1.5 times its measured conductivity, and NaH 3 times a pressed pellet's.", "A separate calculation of its harmonic spectrum, by frozen waves, found no imaginary mode at its own wavevectors."]}, "run_times": {"this_property": ["Drawing of randomly displaced supercells: 1 s on 4 vCPUs (AMD EPYC).", "r²SCAN single point, 128 runs: from 4 s (18 atoms, 2×2×2 k-mesh) to 18 s (30 atoms, 12 k-points) on 4 vCPUs (AMD EPYC), summing to 22 min.", "r²SCAN DFPT permittivity and Born charges with their ground state (6 atoms, 81 k-points, 300-point k-mesh for the density and further k-points of its own for the field's response): 23 s on 4 vCPUs (AMD EPYC).", "phono3py and FourPhonon, phonon Boltzmann transport with three-phonon scattering and randomly sampled four-phonon processes, after a fit of force constants to given forces (6 atoms, 2,025 three-phonon q-points): 2.0 min on 16 vCPUs (AMD EPYC).", "Together these used 2.0 vCPU-hours."]}}